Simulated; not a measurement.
{"material": "amorphous Zn₇₈Sn₂₂ oxide", "nominal_atomic_percent": {"O": 54.95, "Sn": 9.91, "Zn": 35.14}, "how_its_cells_were_made": "The learned potential PET-MAD-S 1.6 cooled 6 melts of about 101 atoms (starting temperature 3000 to 3400 K) at 65 to 210 K/ps, with its pressure corrected to DFT's, to 45% of their starting temperature, and then to 300 K in a few ps. VASP, in r²SCAN+rVV10 without spin, then relaxed each glass's atoms and volume at 0 K. Springs kept the hot anions from pairing. So fast a quench leaves more disorder than a real glass has, and the composition may really crystallise or unmix.", "cells": 6, "density": {"method": "The volume that VASP's r²SCAN+rVV10 gave after the learned potential's quench.", "known_error": "It was 4% from the measured density (root mean square) in 45 oxide glasses and dense films.", "g_per_cm3": 6.0}, "thermal_conductivity": {"method": "Calculated by the harmonic theory of Allen and Feldman, in r²SCAN+rVV10 without spin, by our plane-wave PAW DFT code. That relaxed each cell's atoms again at its volume, to 0.003 eV/Å, and found its force constants by perturbation theory, at 500 eV and Γ. They were interpolated to 4×4×4 wavevectors, with the long-ranged forces of the Born charges. A mode's diffusivity sums its couplings to the others by the heat flux, and we gave that sum's delta function a Gaussian's standard deviation of 0.93 to 0.97 meV, which is four spacings of the lower half of the modes. The modes have Bose–Einstein statistics, and the structure is frozen at every temperature. Anharmonicity, the long free paths of sound waves, any electrons' heat and a film's interfaces are left out.", "known_error": "It usually reads low, and it failed its check on films. For about 55 bulk oxide glasses at room temperature, it gave a median 0.8 of the measured value, and 0.65 to 1.1 for eight in ten. About a quarter of those were measured as diffusivities, which we multiplied by our own heat capacities. For 19 oxide and nitride films the median was 0.8 too, but that range was 0.5 to 1.6, and it predicted the changes between one laboratory's films no better than assuming none. In–Zn and In–Ga–Zn oxides read 0.45 to 0.75, and no oxide of Hf or Zr could be checked. Other temperatures are nearly unchecked, and the cold values can be much lower still, as Si₃N₄'s was at 100 K.", "numerical_tests": "In tests on three to fourteen oxide cells each, other k-points, a higher cutoff or HSE06 moved the value at 300 K by under 2%. Twice the atoms moved Al₂O₃'s by 2%, and SiO₂'s by −1 ± 8%. VASP's force constants, with our own sum, agreed within 3% in two cells.", "at_300_k_w_per_m_k": 0.823, "its_standard_error_over_the_cells": 0.01, "by_cell_at_300_k_w_per_m_k": {"1": 0.792, "2": 0.796, "3": 0.866, "4": 0.82, "5": 0.844, "6": 0.821}, "thermal_diffusivity_at_300_k_mm2_per_s": 0.301, "by_temperature_w_per_m_k": {"100 K": 0.481, "150 K": 0.622, "200 K": 0.716, "250 K": 0.78, "300 K": 0.823, "400 K": 0.875, "500 K": 0.903, "600 K": 0.919}}, "minimum_thermal_conductivity": {"method": "Cahill and Pohl's formula, for comparison, with the speeds of sound from Voigt's averages of VASP's r²SCAN+rVV10 elastic constants. For those a learned potential proposed how the ions follow a strain.", "known_error": "For about 75 oxides and nitrides, the value at 300 K was a median 1.0 times the measured one, and 0.7 to 1.6 for eight in ten. Such cells' Young's moduli average about a fifth under the measured ones, so the speeds are probably a tenth low.", "longitudinal_and_transverse_speeds_km_per_s": [5.25, 2.57], "at_300_k_w_per_m_k": 0.97, "at_high_temperature_w_per_m_k": 1.1}, "thermodynamics": {"method": "Our harmonic sums over the same r²SCAN+rVV10 modes of our DFT code, at constant volume.", "known_error": "They weren't checked against measurements. They leave out anharmonicity, expansion, the glass transition and the configurational entropy.", "heat_capacity_j_per_g_k": {"100 K": 0.211, "150 K": 0.302, "200 K": 0.37, "250 K": 0.42, "300 K": 0.455, "400 K": 0.499, "500 K": 0.523, "600 K": 0.537}, "vibrational_entropy_at_300_k_j_per_k_and_mole_of_atoms": 22.5, "zero_point_energy_mev_per_atom": 60.3}, "vibrations": {"method": "Our sums over the same harmonic r²SCAN+rVV10 modes and Allen–Feldman diffusivities of our DFT code, with the cells pooled. A participation ratio is 1 where all atoms share a mode's energy equally.", "known_error": "They weren't checked against measurements. In four cells of various glasses, VASP's wavenumbers agreed within about 5 cm⁻¹ (root mean square). So small a cell describes the lowest band poorly, and overstates a localised mode's participation ratio.", "columns": ["per cent of the modes", "their mean diffusivity in mm²/s", "per cent of the conductivity at 300 K", "their mean participation ratio at Γ", "per cent of the infrared intensity at Γ, by the Born charges of every cell"], "by_wavenumber_per_cm": {"0 to 50": [1.7, 0.854, 6.0, 0.19, 0.2], "50 to 100": [10.3, 0.425, 18.0, 0.3, 1.4], "100 to 150": [13.6, 0.386, 21.3, 0.34, 2.3], "150 to 200": [9.9, 0.38, 14.8, 0.37, 3.3], "200 to 250": [8.5, 0.311, 10.1, 0.39, 4.4], "250 to 300": [7.4, 0.194, 5.2, 0.36, 7.3], "300 to 350": [6.0, 0.167, 3.4, 0.25, 14.1], "350 to 400": [5.9, 0.196, 3.7, 0.23, 16.7], "400 to 450": [6.2, 0.21, 3.9, 0.25, 16.2], "450 to 500": [6.9, 0.227, 4.3, 0.26, 12.6], "500 to 550": [6.8, 0.23, 4.0, 0.25, 8.3], "550 to 600": [6.5, 0.199, 3.0, 0.22, 5.8], "600 to 650": [5.1, 0.15, 1.6, 0.16, 3.5], "650 to 700": [3.3, 0.08, 0.5, 0.09, 2.2], "700 to 750": [1.8, 0.043, 0.1, 0.04, 1.5], "750 to 800": [0.2, 0.011, 0.0, 0.02, 0.1]}}, "dielectric_response": {"method": "Perturbation theory in r²SCAN+rVV10 by our DFT code, on a shifted 2×2×2 mesh, with the ions' part from the harmonic modes at Γ. One soft mode can dominate that part in a cell, so these are medians over every cell.", "known_error": "These weren't themselves checked against measurements. In 356 oxide cells both constants were a median 2% above those of a method in VASP, whose static constant erred by about 25% against measured oxides. That one was 1.6 to 1.8 times too high for five of nine films with much La or Zr, and only 0.4 to 0.6 of the four highest measured constants, those of Nb₂O₅, SrTa₂O₆, LaLuO₃ and a bismuth borate.", "electronic_dielectric_constant": 4.35, "static_dielectric_constant": 14.7, "mean_born_charges_e": {"O": -2.08, "Sn": 3.93, "Zn": 2.14}}, "notes_on_the_results": {"remarks": ["1 of the 6 melts showed Bragg peaks at first, and ended amorphous only when cooled again, faster."]}, "run_times": ["r²SCAN+rVV10 relaxation, perturbation theory with a field and Allen–Feldman sums in our DFT code, 6 runs (100 to 102 atoms): 576 to 693 s each on 16 vCPUs (AMD EPYC)."]}